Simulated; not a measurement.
{"property": "adsorption energy", "adsorbate": "SiCl4", "adsorbate_name": "silicon tetrachloride", "adsorbate_formula": "Cl4Si", "surface": "bare Nb(110)", "series": ["Adsorption of the chlorosilanes on bare Nb(110), changing the number of Cl", "Adsorption of the compounds MCl4 on bare Nb(110), changing the central atom M", "Adsorption of SiCl4 on the close-packed faces of bare metals, changing the metal"], "definition": "The energy of the slab with one adsorbate, less those of the relaxed clean slab and the free adsorbate, so that a negative one means binding. It has no zero-point, thermal or spin–orbit term.", "method": "Plane-wave PAW DFT, with a dipole correction and Gaussian smearing of 0.2 eV, extrapolated to none. r²SCAN+rVV10 relaxed the slabs at a cutoff of 570 eV with a Γ-centred 3×3 mesh. rev-vdW-DF2 and vdW-DF2 each relaxed the lowest structure and its references again, with no search of its own (so a looser form may be lower in it) and with the slab scaled to its own lattice, at 510 eV (570 for vdW-DF2). The free adsorbate is in a box, at Γ with 0.01 eV of smearing. The DFT code's cutoffs are the middle of a smooth edge, and its single points have its search for lower electronic states. The slab's runs have no spin.", "slab": "The slab was cut from the bulk crystal, with 4 atomic layers. The lowest 2 are held at the bulk's places. Its cell has 64 Nb, and one adsorbate on one side, which is 0.81 per nm².", "search": "The learned potential PET-MAD with D3 and another learned potential proposed poses from 208 starts and 48 further moves. DFT took a few steps in 12 trials, and went on to relax 4. The search was for the whole molecule, and didn't look for its reactions, whose products may lie much lower. Starts were put in contact, so a barrier may lie between the gas and a structure here.", "known_errors": "Against 16 measured energies of NH₃ and small organic molecules on Cu, Ag, Au and Pt, r²SCAN+rVV10 failed our check. It missed them by 0.22 eV on average (31% of their mean), always binding too strongly, and changes between like cases by 0.22 eV (42%). The other methods' errors in the energies were 11% in rev-vdW-DF2, 34% in vdW-DF2 and 55% in RPBE (4 cases). None of those adsorbates had Cl or Si. Against the RPA on its own structures, on Cu, Ru, Mo and TiN, r²SCAN+rVV10 bound molecules more strongly by 0.42 eV on average (44%, in 38 cases), and atoms and radicals by 0.45 eV (12%, in 17). rev-vdW-DF2 did so by 21% and 13%. In 70 random cases, two searches that were at least as thorough as this one differed by over 0.05 eV in five (by up to 1.2 eV, or about 50%), and in a sixth only one of them found a minimum with the molecule whole. So a lower structure is missed in a few per cent or more. In 25 cases, 1.3 to 2 times the area moved the energy by 0.02 eV on average (1%), and 0.19 at most. On ten metallic faces two more held layers moved CO's and O's energies by 0.06 eV on average (2%), and by 0.13 at most.", "adsorption_energy_eV": {"r²SCAN+rVV10": -0.56, "rev-vdW-DF2": -0.47, "vdW-DF2": -0.35}, "agreement": "The 3 functionals agree on the sign. They span 0.21 eV, or 38% of r²SCAN+rVV10's value.", "lower_product_from_another_start": {"about": "So in r²SCAN+rVV10 the whole adsorbate is at best metastable. The barrier to this wasn't calculated and may be high, and other products may lie lower.", "binding": "It is split into ClSi (bonded to the surface's Nb) and 3 × Cl (bonded to the surface's Nb). Within the adsorbate 3 Si–Cl bonds opened.", "energy_from_the_same_zero_eV": {"r²SCAN+rVV10": -7.18, "rev-vdW-DF2": -6.48, "vdW-DF2": -5.62}}, "log10_of_the_desorption_rate_per_s": {"about": "Only an estimate, which takes the binding energy for the barrier. Its prefactor of 1e16 per second is assumed, and could be off by two or three powers of ten. Each 0.1 eV of error in the energy is about another, and r²SCAN+rVV10 mostly binds too strongly, so the true rate is probably higher, and may lie outside the range. A reaction may come first.", "150 °C": {"r²SCAN+rVV10": 9, "range_over_the_functionals": [9, 12]}, "300 °C": {"r²SCAN+rVV10": 11, "range_over_the_functionals": [11, 13]}}, "in_r²SCAN+rVV10": {"geometry": {"about": "A bond here is a distance within 0.4 Å of the sum of two covalent radii, or 0.3 Å with H.", "binding": "3 of its Cl are each bonded to 1 Nb of the surface.", "bonds_to_the_surface": {"adsorbate Cl (which had bonds to 1 Si) to surface Nb": {"ang": [2.87, 2.89, 2.89], "bond_index_ICOBI": [0.15, 0.15, 0.15]}}, "height_of_its_lowest_Cl_over_the_outermost_Nb_ang": 2.94, "its_most_changed_bonds_free_and_adsorbed_ang": {"Si–Cl": [[2.022, 2.044], [2.022, 2.044], [2.022, 2.043], [2.022, 2.018]]}, "largest_move_in_the_slab_but_for_H_ang": {"Nb": 0.1}, "shortest_distance_to_its_periodic_images_ang": 8.11}, "parts_of_the_energy_eV": {"straining_the_slab": 0.09, "straining_the_adsorbate": 0.02, "joining_the_two_in_those_shapes": -0.67}, "rVV10's_term_within_the_whole_eV": -0.46, "bader_charges_e": {"net_on_the_adsorbate's_atoms": -0.21, "at_its_closest_bonds_before_and_after": {"adsorbate Cl (which had bonds to 1 Si)": [-0.76, -0.81], "surface Nb": [-0.11, 0.04]}}, "dipole_of_the_free_adsorbate_debye": 0.0, "work_function_clean_and_covered_eV": [4.67, 3.85], "d_band_centre_of_the_clean_site_from_the_fermi_level_eV": {"Nb": 0.98}, "vibrations": {"about": "Harmonic and unscaled. The slab is fixed but for atoms bonded to the adsorbate (unless 6.5 or more times as heavy as their partner), so some modes are partly the slab's. The zero-point change is with all of it fixed. The adsorbed list has only modes with over 12% of their kinetic energy on the adsorbate. Modes against the surface are rough, and those under 100 cm⁻¹ aren't listed.", "free_per_cm": [614, 611, 611, 416, 218, 218, 218, 145, 145], "adsorbed_per_cm": [601, 561, 556, 374, 201, 197, 186, 150, 149, 124], "change_of_zero_point_energy_on_adsorption_eV": 0.0}, "structure": {"about": "In Å, from the slab's nearest atom, with z along the outward normal.", "cell_ang": [[11.411, 0.0, 0.0], [-3.804, 10.758, 0.0], [0.0, 0.0, 28.0]], "adsorbate": ["Si -1.32 0.94 3.55", "Cl -3.06 0.11 2.87", "Cl -1.32 0.94 5.57", "Cl 0.24 -0.17 2.86", "Cl -1.12 2.85 2.87"], "nearest_atoms_of_the_slab": ["Nb 0.00 0.00 0.00", "Nb -0.99 2.73 -0.01", "Nb -2.90 0.03 -0.01", "Nb 2.86 0.01 -0.08", "Nb 0.95 -2.70 -0.08", "Nb -1.97 5.44 -0.10", "Nb -5.79 0.04 -0.10", "Nb -3.91 2.76 -0.10", "Nb 1.85 2.73 -0.12", "Nb -1.96 -2.66 -0.12"]}}, "as_the_other_functionals_relaxed_it": {"rev-vdW-DF2": {"lattice_longer_by_percent": 0.0, "bond_from_its_Cl_to_Nb_ang": 2.88}, "vdW-DF2": {"lattice_longer_by_percent": 2.6, "binding": "No atom of it is within bonding distance of the surface, and it has no ordinary hydrogen bond.", "distance_from_its_Cl_to_Nb_ang": 3.86}}, "orbital_levels_from_the_vacuum_eV": {"about": "An empty level within 1.2 eV of the vacuum is left out.", "r²SCAN+rVV10": {"free_adsorbate": {"highest_filled": -8.47, "lowest_empty": -1.39}}}, "runs_below": "They are those on the slab with its adsorbate, and any that ran out of memory. The references' had like inputs, and are left out with their warnings. The first steps were stopped after six on purpose, which the DFT code can call a failure.", "run_times": ["relaxations with a learned potential, and not DFT (69 atoms): 14 s on one shared H100.", "search for poses with the learned potential PET-MAD-S 1.6.0 and D3 (69 atoms): 439 s on 16 vCPUs (AMD EPYC).", "r²SCAN+rVV10 first steps from several poses in the DFT code, 4 runs (69 atoms): 950 to 1,873 s each on 8 vCPUs (AMD EPYC, Intel Xeon).", "r²SCAN+rVV10 relaxation, 2 runs (69 atoms): 573 to 780 s each on 8 vCPUs (AMD EPYC).", "r²SCAN+rVV10 forces at displaced structures, for vibrations, in the DFT code (69 atoms): 5,839 s on 8 vCPUs (AMD EPYC).", "r²SCAN+rVV10 single point, 2 runs (69 atoms): 299 to 1,099 s each on 16 vCPUs (AMD EPYC, Intel Xeon).", "rev-vdW-DF2 relaxation, 2 runs (69 atoms): 275 to 294 s each on 8 vCPUs (AMD EPYC).", "rev-vdW-DF2 single point, 2 runs (69 atoms): 71 to 86 s each on 16 vCPUs (AMD EPYC).", "run in the DFT code that needed more memory, 2 runs: 185 to 199 s each on 8 vCPUs (AMD EPYC).", "vdW-DF2 relaxation, 2 runs (69 atoms): 260 to 386 s each on 16 vCPUs (AMD EPYC).", "vdW-DF2 single point, 2 runs (69 atoms): 99 to 120 s each on 16 vCPUs (AMD EPYC)."]}